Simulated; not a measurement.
{"formula": "Ni2FeSi", "space_group": "P4/mmm", "property": "altermagnetism and spin splitting", "method": {"name": "r²SCAN", "program": "dft", "known_error": "Its classing of a given order agreed with a second analysis for all 137 antiferromagnets in our tests, so it is as sure as the calculated order and structure."}, "notes": ["The remaining notes are on the crystal's structure and ground state.", "r²SCAN puts the magnetic metals Cr, Fe and Co too low in energy beside many of their compounds, so one that has been made can seem unstable, most of all where that element is among its competing phases.", "r²SCAN can give a metal moments that are too large, or that the real one lacks, and can choose the wrong order."], "values": {"is_altermagnet": false, "largest_spin_moment_within_a_sphere_μB": 2.67}, "structure": {"cell": {"a": 3.504, "c": 3.529}, "sites": [["Ni", "2e", 0, 0.5, 0.5], ["Fe", "1a", 0, 0, 0], ["Si", "1c", 0.5, 0.5, 0]], "relaxed_in": "r²SCAN", "starting_structure": "a calculated one from the Alexandria database"}, "ground_state": {"method": "r²SCAN", "program": "dft", "energy_above_hull_meV_per_atom": 84, "magnetic_order": "antiferromagnetic"}, "notes_on_the_results": {"notes": ["In the calculated order, spins are parallel out to 3.50 Å, and opposed in all of the Fe–Fe pairs at 3.53 Å and in none at 4.96 Å. The real crystal's pattern can be another.", "It isn't an altermagnet, since a translation takes one spin's atoms to the other's, which makes the two spins' bands the same at every k-point. None of the orders that were searched is one."]}}